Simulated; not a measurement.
{"formula": "EuF3", "space_group": "Pnma", "property": "band gap and magnetic moments under pressure", "method": {"name": "r²SCAN, from cells of slightly less and more volume with the shape and atoms relaxed, at 0 K", "program": "dft", "known_error": "In our tests of r²SCAN on nine mostly stiff crystals without moments, the gap's dE/d ln V was on average 1.0 eV from the measured one and its dE/dP 7 meV per GPa, though a soft crystal's error per GPa can be many times that, and those tests say nothing of a magnet's slopes."}, "notes": ["The remaining notes are on the crystal's structure and ground state.", "r²SCAN puts Eu's filled 4f levels too high, which narrows the gap of a compound of divalent Eu or closes it, and its volume can be 5% too small. It also binds trivalent Eu too weakly, by about 0.6 eV for each Eu atom beyond its usual error, in our test against measurement.", "Beside the open 4f shell of trivalent Ce, Eu or Yb, the gap in r²SCAN usually opens at the 4f levels, and was 4 to 8 times too narrow in our tests on five oxides.", "r²SCAN can choose the wrong magnetic order, or give one to a crystal that really has none."], "caution": "Some of these results are doubtful; see the notes after them.", "structure": {"cell": {"a": 6.64, "b": 7.017, "c": 4.368}, "sites": [["Eu", "4c", 0.133, 0.25, 0.0642], ["F", "4c", 0.4817, 0.25, 0.9267], ["F", "8d", 0.1652, 0.5657, 0.8961]], "relaxed_in": "r²SCAN", "starting_structure": "a measured one from the Crystallography Open Database"}, "values": {"gap_slope_with_pressure_meV_per_GPa": -2.4, "gap_slope_with_log_volume_eV": 0.29, "least_direct_gap_slope_with_log_volume_eV": 0.02, "log_moment_slope_with_log_volume": 0.04, "hydrostatic_bulk_modulus_GPa": 119}, "ground_state": {"method": "r²SCAN", "program": "dft", "energy_above_hull_meV_per_atom": 0, "band_gap_eV": 0.76, "magnetic_order": "ferromagnetic", "kind_of_order_is_decided_in_this_method": false}, "notes_on_the_results": {"notes": ["With 2% less and more volume (steps of 0.02 in ln V), and the shape and atoms relaxed, in the same magnetic order, the pressure changes by +2.49 and −2.28 GPa, which is a bulk modulus of 119 GPa. Each 1% of volume changes a by 0.17%, b by 0.31% and c by 0.52%.", "The r²SCAN gap changes by −8 meV when squeezed and by +4 meV when stretched, so dE/d ln V is 0.29 eV and dE/dP is −2.4 meV per GPa. The two sides differ, so that slope is rough.", "The least direct gap changes by −2 meV when squeezed and by −1 meV when stretched, so its dE/d ln V is 0.02 eV and its dE/dP is −0.2 meV per GPa. The two sides differ, so that slope is rough.", "The integral of the spin density's size, which is 1.53 μB per atom, changes by −0.07% when squeezed and by +0.08% when stretched, so d ln m/d ln V is 0.04. The net moment doesn't change.", "A slope of under 1 eV in the volume is within the method's error, so even its sign is unsure.", "The remaining notes are on the crystal's structure and ground state.", "Its Eu has a moment of about 6 μB, which marks it as trivalent, or nearly so. The real trivalent ion has no moment in its ground state, since its orbital moment, which is left out here, cancels its spin. r²SCAN also puts its one empty majority-spin 4f level at or just above the Fermi level, which closes any real gap or makes it far too narrow.", "The magnetic order is undecided, since the lowest states are too close to rank with confidence.", "The gap depends on the order: in r²SCAN and on the same k-points, another state, with opposed spins and no net moment, has a gap that is 0.08 eV wider.", "A distortion to a lower symmetry strains the crystal by up to 0.4% and shifts atoms by up to 0.03 Å, which is averaged out in the structure that is given."]}, "run_times": {"this_property": ["r²SCAN relaxation in a fixed cell, 7 runs (32 atoms, 90 k-points, spin-polarised): from 38 s (1 step) to 1.8 min (5 steps) on 16 vCPUs (AMD EPYC), summing to 9.3 min.", "r²SCAN single point, 3 runs (16 atoms, spin-polarised): from 18 s (192 k-points) to 20 s (180 k-points) on 16 vCPUs (AMD EPYC), summing to 56 s.", "r²SCAN single point with band energies, 3 runs (16 atoms, spin-polarised): from 22 s (180 k-points, bands at 69 k-points) to 24 s (192 k-points, bands at 69 k-points) on 16 vCPUs (AMD EPYC), summing to 69 s.", "Together these used 3.0 vCPU-hours."]}}